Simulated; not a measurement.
{"formula": "BaAgRhF6", "space_group": "P312", "property": "large polarons", "method": {"name": "r²SCAN, by Fröhlich's model and Feynman's solution of it, from the band masses, the Born charges and the vibrations at Γ", "program": "dft", "known_error": "In our tests on six simple semiconductors and halides, the electrons' coupling lay within 20% of the value that follows from measurements in five (listed by Devreese, arXiv:cond-mat/0004497) and was half of it in CuCl (whose measured phonon we took from memory), and holes, edges of d or f bands and compounds of Pb, Bi or Po weren't tested."}, "notes": ["Masses are in electron masses, at the polar phonons' energy from each band edge, and α is the Fröhlich coupling. The model leaves out short-range forces, which can trap a carrier whatever its α.", "Here k is in the reciprocal vectors of the cell that is given.", "The remaining notes are on the crystal's structure and ground state.", "r²SCAN puts Cu's and Ag's filled d levels too high, so such a compound's gap is typically 1 to 2 eV too narrow, and can close."], "caution": "Some of these results are doubtful; see the notes after them.", "structure": {"cell": {"a": 5.883, "c": 5.257}, "sites": [["Ag", "1a", 0, 0, 0], ["Ba", "1d", "1/3", "2/3", 0.5], ["Rh", "1e", "2/3", "1/3", 0], ["F", "6l", 0.389, 0.0548, 0.7859]], "relaxed_in": "r²SCAN", "starting_structure": "a calculated one from the Alexandria database"}, "values": {"electron_frohlich_coupling": null, "electron_polaron_binding_meV": null, "electron_polaron_mass_m_e": null, "hole_frohlich_coupling": null, "hole_polaron_binding_meV": null, "hole_polaron_mass_m_e": null, "mean_longitudinal_polar_phonon_meV": null}, "ground_state": {"method": "r²SCAN", "program": "dft", "energy_above_hull_meV_per_atom": 59, "magnetic_order": "none"}, "notes_on_the_results": {"notes": ["A vibration at Γ is imaginary, at 44i cm⁻¹, so the crystal would distort. That vibration's kinetic energy is 53% F, 25% Ag and 14% Rh.", "ε∞ is 2.54. What follows is for the undistorted crystal, and leaves out any vibration that stays imaginary with the long wave's own field. By the others, 1/ε∞ − 1/ε₀, as a mean over directions, is 0.227. The longitudinal polar modes that screen most lie between 11 and 68 meV. One mean stands for them only roughly. Of all this, only ε∞ counts as a value.", "Electrons, at a point near k = (0.33, 0.33, 0.05): the conductivity mass is 3.3, and α uses ⟨√m⟩² = 3.3. Summed over the polar modes, α is 8.98, and with a mean phonon of 32 meV the length √(ħ/2mω) is 5.9 Å. The polaron is bound by 370 meV, and its mass is 210. The polaron's binding and mass are unsure, since so strongly coupled a carrier may well trap itself and hop, which a large polaron's model doesn't describe. At 0.49 Å⁻¹ from this edge the band is still within 0.05 eV of it, where even the heaviest fitted mass would put it 0.25 eV away. So the band is flatter along that way than the model takes it to be, or has another valley there, and these carriers' values are rough. None of these numbers for the electrons counts as a value, since the crystal would distort.", "Holes, at L: their bands are flat in some direction, so they have no mass, and the model doesn't apply."]}, "run_times": {"this_property": ["r²SCAN DFPT Γ-point phonons, permittivity and Born charges with their ground state (9 atoms, 5×5×5 k-mesh, further k-points of its own for the field's response): 26 s on 16 vCPUs (AMD EPYC).", "r²SCAN single point with band energies (9 atoms, 80 k-points, bands at 197 k-points): 8 s on 16 vCPUs (AMD EPYC).", "r²SCAN single point with band energies, 5 runs (9 atoms, 80 k-points): from 7 s (bands at 1 k-point) to 22 s (bands at 98 k-points) on 4 vCPUs (AMD EPYC), summing to 56 s.", "Together these used 13 vCPU-minutes."]}}